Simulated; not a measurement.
{"step": "O–H + H′₂ → O–H′ + HH′", "site": "a dangling bond on O, backed by two Al", "place": "1.6 Å into the amorphous Al₂O₃ from interface 1, monolayer MoS₂ under amorphous Al₂O₃", "stack": "amorphous Al₂O₃ on monolayer MoS₂", "series": ["the step X–H + H′₂ → X–H′ + HH′ (X is the site's own atom), at the dangling bonds in a stack of amorphous Al₂O₃ on monolayer MoS₂"], "model": "The clean cell has 210 atoms and is 12.7 × 11.0 Å in the plane. It repeats 6 Å of monolayer MoS₂ and 13 Å of amorphous Al₂O₃, with no vacuum. The periodic stack alternates unstrained monolayer MoS₂ with amorphous Al₂O₃, whose outermost O atoms are 11 Å apart, across van der Waals gaps. The oxide's faces have 2.9 hydroxyl groups per nm². The oxide was melted and quenched alone, between flat walls, on the learned potential NEP89, and then annealed on the learned potential PET-MAD, while a restraint kept the film from polarising along the normal. This one was chosen from 8 that r²SCAN+rVV10 relaxed, by their energies, gaps, built-in fields and odd coordinations. r²SCAN+rVV10 aged it by keeping whichever of 168 local disturbances lowered it, and relaxed its atoms and its period. It is one model of many possible local structures. The disorder of so small a cell leaves a built-in field of about 0.4 V/nm in the film, in HSE06, which shifts its levels with depth.", "method": "Plane-wave PAW DFT in our DFT code, with waves that fade out about a cutoff of 510 eV and end at 561, the one k-point (¼, ¼, ¼) and 0.01 eV of Gaussian smearing. A model of springs sketched routes for this step, with its possible partners and the sides from which they meet. PET-MAD and another learned potential followed those, and proposed 2 routes. The meta-GGA r²SCAN took a single point at each one's top, and relaxed the ends of the lowest 1, with all atoms free in a fixed lattice. It ran a climbing-image nudged elastic band of five inner images on 1 of them. The screened hybrid HSE06 then relaxed that route's ends and band again. The values in the double range-separated hybrid HISS are single points on HSE06's structures. The values in the GGA RPBE are single points on r²SCAN's structures. In this stack r²SCAN has rVV10 and HSE06 has D3(BJ), and the others have no dispersion. The periodic images of each stage's fitted dipole are removed by this study's own model of layered dielectrics. In the model that corrects for periodic images, the sheet has its bulk crystal's permittivities over one layer's spacing, and a further 0.6 Å of vacuum, with smoothed edges, parts it from the insulator on each side. That width was fitted to the far atoms' potentials in 58 charged states of such stacks with glasses, and in five with h-BN. Every functional's start, top and end were solved with a search for lower electronic states. This is one step at one site of one model, and another mechanism can be lower. The energies have no vibrations, tunnelling or temperature.", "known_errors": "Against 10 measured activation energies of H₂'s reaction with dangling bonds and of the H's loss, with zero-point terms, HSE06 was 0.35 eV off on average (16% of their size). That missed our marks, but beat predicting no change between like cases. The others' mean misses were: HISS 0.36 eV (17%), r²SCAN 0.39 eV (18%). At the Si and Ge of a channel, its barriers counted from H₂ in the gas were on average 0.33 eV too low (21%), and its energies to free an H atom 0.48 eV too high (18%). Some of the measured barriers count from H₂ dissolved in the oxide, which could move that first error by 0.1 eV (6%) either way. Those are all in Si, SiGe, SiC or SiO₂, and no other material's, passivant's or step's energy was checked. In 162 cases drawn at random, a wider search from another seed found a top over 0.1 eV lower in r²SCAN for 11, by up to 1.05 eV (65% of its barrier). In 124 cases, VASP's r²SCAN barrier on the same structures differed by 0.01 eV on average (0.9%).", "notes": ["In HSE06 and r²SCAN the program warned that an end may lie above its minimum, which would make the barrier from it too low.", "In HSE06 the path dips at least 0.05 eV under its start on that side of the top, so the barrier from that dip is higher.", "In r²SCAN the path passes a well of at least 0.74 eV, so it is more than one step, and only one of its tops was climbed.", "In r²SCAN the path dips at least 0.10 eV under its start on that side of the top, so the barrier from that dip is higher."], "conventions": "The reaction energy is the end's less the start's. Each is this route's own local minimum, with the reactants or the products side by side, and their lowest form can lie well under it. Atoms keep their numbers in the clean stack, but for added ones and the site's own H, which follow those, and z runs across the layers. Each near atom is given in one periodic image, so a bond may cross the cell's edge. An IAO charge is an atom's charge in our DFT code's intrinsic atomic orbitals.", "bonds_in_HSE06": {"broken": ["O146–H211", "H212–H213"], "formed": ["O146–H212", "H211–H213"]}, "barrier_eV": {"HSE06": 1.57, "HISS": 1.67, "r²SCAN": 1.51, "RPBE": 1.48}, "reverse_barrier_eV": {"HSE06": 1.57, "HISS": 1.67, "r²SCAN": 1.52, "RPBE": 1.48}, "reaction_energy_eV": {"HSE06": 0.0, "HISS": 0.0, "r²SCAN": 0.0, "RPBE": 0.01}, "eV over the neutral passivated site alone and H₂ in the gas": {"start": {"HSE06": -0.15, "HISS": 0.02, "r²SCAN": -0.13, "RPBE": 0.23}, "top": {"HSE06": 1.41, "HISS": 1.69, "r²SCAN": 1.39, "RPBE": 1.71}, "end": {"HSE06": -0.15, "HISS": 0.02, "r²SCAN": -0.13, "RPBE": 0.23}}, "agreement_of_the_functionals": {"spread_of_the_barrier": "0.19 eV, or 12% of HSE06's barrier", "all_give_the_reaction_energy_one_sign": false}, "paths": {"HSE06": {"distance_along_it_angstrom": [0.0, 2.25, 3.89, 5.77, 7.12, 9.12, 11.96], "uncorrected_energy_eV": [0.0, 0.14, 0.06, -0.05, -0.05, 1.57, 0.0], "lengths_angstrom": {"O146–H211": [0.96, 0.96, 1.97, 2.96, 3.14, 3.01, 2.89], "O146–H212": [2.89, 2.7, 2.95, 3.1, 3.02, 1.3, 0.96], "H211–H213": [2.92, 2.14, 0.76, 0.74, 0.75, 0.75, 0.75], "H212–H213": [0.75, 0.75, 1.88, 2.62, 2.36, 2.5, 2.91]}}, "r²SCAN": {"distance_along_it_angstrom": [0.0, 2.5, 4.37, 5.98, 8.14, 9.92, 11.43], "uncorrected_energy_eV": [0.0, 0.63, -0.1, -0.1, 1.51, 0.07, 0.0], "lengths_angstrom": {"O146–H211": [0.97, 0.99, 2.34, 3.17, 3.0, 2.98, 2.89], "O146–H212": [2.89, 2.51, 3.08, 3.05, 1.31, 0.97, 0.97], "H211–H213": [2.91, 1.52, 0.75, 0.75, 0.75, 0.75, 0.75], "H212–H213": [0.75, 0.82, 2.57, 2.32, 2.45, 2.56, 2.9]}}}, "hydrogen's_vibrations_in_r²SCAN": {"moving_atoms_with_all_others_held": ["H211", "H212", "H213"], "harmonic_modes_per_cm": {"start": [188, 257, 300, 357, 360, 456, 992, 3593, 4317], "top": ["1541i", 208, 250, 295, 383, 454, 1015, 1834, 4318], "end": [189, 258, 306, 364, 367, 459, 995, 3586, 4312]}, "zero_point_energy_to_add_eV": {"barrier": {"H": -0.128, "D": -0.09}, "reverse_barrier": {"H": -0.129, "D": -0.091}, "reaction_energy": {"H": 0.001, "D": 0.001}}}, "rates": {"about": "Estimates as (kT/h) exp(−barrier/kT), with any zero-point term above, and with no entropy or tunnelling. They are for atoms that already lie as at that end, so the supply of a reactant isn't in them. A barrier under 0.15 eV has none, nor has a path with no top between its ends, or an end that is held or that lies over a dip. The isotope ratio is from the harmonic partition functions of the modes above. An error of 0.1 eV is a factor of 18 at 125 °C, and of 6 at 400 °C.", "forward at 125 °C": {"log10_per_second": {"HSE06": -5.3, "HISS": -6.6}, "spread_in_decades": 1.3, "rate_over_that_with_D_for_every_moving_H": 3.6}, "forward at 400 °C": {"log10_per_second": {"HSE06": 2.4, "HISS": 1.6}, "spread_in_decades": 0.8, "rate_over_that_with_D_for_every_moving_H": 2.4}, "reverse at 125 °C": {"log10_per_second": {"HSE06": -5.3, "HISS": -6.6, "r²SCAN": -4.7, "RPBE": -4.2}, "spread_in_decades": 2.4, "rate_over_that_with_D_for_every_moving_H": 3.6}, "reverse at 400 °C": {"log10_per_second": {"HSE06": 2.4, "HISS": 1.6, "r²SCAN": 2.7, "RPBE": 3.0}, "spread_in_decades": 1.4, "rate_over_that_with_D_for_every_moving_H": 2.4}}, "electrons_in_HSE06": {"gap of monolayer MoS₂, eV": 2.12, "start": {"iao_charges": {"H211": 0.39, "H212": 0.04, "H213": -0.01, "O146": -0.78}}, "top": {"iao_charges": {"H211": 0.02, "H212": 0.4, "H213": 0.01, "O146": -0.9}}, "end": {"iao_charges": {"H211": 0.04, "H212": 0.39, "H213": -0.01, "O146": -0.78}}}, "ends_in_HSE06": {"start": [{"atom": "H211", "bonds_angstrom": {"O146": 0.964}}, {"atom": "H212", "bonds_angstrom": {"H213": 0.747}}, {"atom": "H213", "bonds_angstrom": {"H212": 0.747}}, {"atom": "O146", "bonds_angstrom": {"H211": 0.964, "Al85": 1.848, "Al90": 1.898}, "bond_angles_degrees": [111.4, 112.6, 136.0]}], "end": [{"atom": "H211", "bonds_angstrom": {"H213": 0.747}}, {"atom": "H212", "bonds_angstrom": {"O146": 0.964}}, {"atom": "H213", "bonds_angstrom": {"H211": 0.747}}, {"atom": "O146", "bonds_angstrom": {"H212": 0.964, "Al85": 1.848, "Al90": 1.898}, "bond_angles_degrees": [111.3, 112.7, 136.0]}]}, "near_atoms_in_HSE06_angstrom": {"start": {"H213": [-0.12, -0.26, 0.02], "H211": [1.33, -2.76, -0.36], "H212": [0.48, -0.15, 0.45], "Al70": [-1.49, -0.97, 2.23], "O163": [-2.48, 0.19, 1.31], "O146": [1.52, -2.84, 0.58], "S46": [1.39, 0.24, -2.51], "S39": [-1.79, 0.23, -2.51], "O202": [-1.4, -2.57, 1.46], "O144": [-0.14, -0.35, 3.12], "Al97": [-1.86, 1.9, 1.57], "O126": [-0.19, 2.37, 2.0], "O152": [3.54, -0.58, 0.53], "Al85": [0.11, -3.63, 1.48], "S36": [-0.2, -2.51, -2.5], "O119": [2.35, 1.32, 3.03], "Al90": [3.23, -2.18, 1.06], "O118": [0.59, -3.51, 3.18], "S43": [2.97, -2.51, -2.51], "O158": [-0.38, -5.14, 0.88], "O115": [3.1, -2.5, 2.76], "O134": [4.65, -3.14, 0.56], "S33": [1.39, -5.26, -2.5]}, "top, those over 0.1 Å from the start": {"H213": [0.0, 0.0, 0.0], "H211": [0.31, 0.39, 0.55], "H212": [2.12, -1.2, 0.53], "Al70": [-1.57, -0.82, 2.2], "O163": [-2.55, 0.36, 1.29], "O146": [1.53, -2.35, 0.66], "S46": [1.49, 0.12, -2.49], "S39": [-1.69, 0.11, -2.49], "O202": [-1.42, -2.39, 1.41], "O144": [-0.23, -0.27, 3.14], "Al97": [-1.88, 2.04, 1.55], "O152": [3.32, -0.73, 0.61], "Al85": [0.18, -3.33, 1.4], "S36": [-0.1, -2.63, -2.48], "O119": [2.25, 1.28, 3.01], "Al90": [3.26, -2.44, 1.13], "O118": [0.57, -3.4, 3.17], "S43": [3.08, -2.63, -2.49], "O158": [-0.29, -4.89, 0.85], "O115": [3.17, -2.62, 2.83], "O134": [4.68, -3.29, 0.6], "S33": [1.49, -5.37, -2.48]}, "end, those over 0.1 Å from the start": {"H211": [0.48, -0.15, 0.44], "H212": [1.33, -2.76, -0.36]}}, "run_times": ["r²SCAN relaxation in our DFT code (210 atoms): 71 s on 16 vCPUs (AMD EPYC).", "r²SCAN single point with a search for lower states in our DFT code, 4 runs (210 to 212 atoms): 210 to 1,398 s each on 16 vCPUs (AMD EPYC, Intel Xeon).", "sketches of the reaction's routes from a model of springs: 5 s on 2 vCPUs (AMD EPYC).", "searches for saddles and their ends with a learned potential, and not DFT (212 atoms): 40 s on one shared H100.", "r²SCAN single point in our DFT code, 2 runs (212 atoms): 33 to 36 s each on 16 vCPUs (AMD EPYC, Intel Xeon 6975P-C).", "r²SCAN relaxation of a reaction's end in our DFT code, 4 runs (212 atoms): 66 to 156 s each on 16 vCPUs (AMD EPYC).", "search of the reaction's routes with the learned potential PET-MAD (212 atoms): 1,024 s on 16 vCPUs (AMD EPYC).", "r²SCAN elastic band in our DFT code (212 atoms): 1,223 s on 16 vCPUs (Intel Xeon).", "HSE06 relaxation in our DFT code (210 atoms): 489 s on 16 vCPUs (AMD EPYC).", "HSE06 single point with a search for lower states in our DFT code (210 atoms): 40 s on one H200.", "HSE06 relaxation of a reaction's end in our DFT code, 2 runs (212 atoms): 481 to 762 s each on 16 vCPUs (Intel Xeon, Intel Xeon 6975P-C).", "HSE06 elastic band in our DFT code (212 atoms): 8,192 s on 16 vCPUs (Intel Xeon).", "HSE06 single point with a search for lower states in our DFT code, 3 runs (212 atoms): 35 to 36 s each on one H100.", "HISS single point with a search for lower states in our DFT code, 3 runs (212 atoms): 56 to 57 s each on one H100.", "HISS single point with a search for lower states in our DFT code (210 atoms): 93 s on one H200.", "RPBE single point with a search for lower states in our DFT code, 4 runs (210 to 212 atoms): 52 to 114 s each on 16 vCPUs (AMD EPYC, Intel Xeon).", "r²SCAN displacements of hydrogen in our DFT code, 3 runs (212 atoms): 348 to 437 s each on 16 vCPUs (AMD EPYC, Intel Xeon)."]}